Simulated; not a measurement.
{"formula": "Ba3BiN2", "space_group": "Cmcm", "property": "electric field gradients and quadrupole couplings", "method": {"name": "r²SCAN+rVV10", "program": "dft", "known_error": "In our tests on 74 crystals, none a known magnet or with a U, 83 quadrupole couplings lay typically 10% from the measured ones, but small ones can be far off, and in four salts with nearly degenerate d orbitals Fe's Mössbauer splittings were mostly 1.6 to 3 times too large."}, "notes": ["The gradients are for atoms at rest. Vzz is the tensor's principal value of largest size. A coupling is the size of eQVzz/h, for the isotope's tabulated quadrupole moment Q (Stone, IAEA, INDC(NDS)-0833, 2021, and for Bi arXiv:2503.19488). A site's number counts its element's sites in the structure's order. The gradients are calculated with harder PAW data than usual, which can change the gradients at elements other than Bi by about a tenth.", "Spin–orbit coupling is left out, which can move the gradients at and beside Bi. In our tests it moved some heavy elements' by next to nothing, and Bi's in Bi₂Se₃ by over half.", "The gradients are those of the magnetic state, whose order, uneven filling of the orbitals or slight distortion can give a site a gradient or an asymmetry that the structure's symmetry forbids. Where it makes a site's atoms differ, the largest is given. An NQR line leaves out the hyperfine field of that order, which would split it.", "The remaining notes are on the crystal's structure and ground state.", "Without spin–orbit coupling, the gap in r²SCAN+rVV10 of a compound of Pb, Bi or Po can be far wider than the real one, as it is in PbTe and Bi₂Te₃.", "r²SCAN+rVV10 can choose the wrong magnetic order, or give one to a crystal that really has none."], "structure": {"cell": {"a": 8.555, "b": 13.076, "c": 6.542}, "sites": [["Ba", "4c", 0, 0.1535, 0.25], ["Ba", "8g", 0.2294, 0.412, 0.25], ["Bi", "4c", 0, 0.6706, 0.25], ["N", "8e", 0.0771, 0, 0]], "relaxed_in": "r²SCAN+rVV10", "starting_structure": "a calculated one from the Alexandria database"}, "values": {"sites": {"Ba1": {"Vzz_1e21_V_per_m2": 8.54, "asymmetry": 0.17, "isotope": "137Ba", "quadrupole_coupling_size_MHz": 48.7, "highest_NQR_line_MHz": 24.5}, "Ba2": {"Vzz_1e21_V_per_m2": 7.9, "asymmetry": 0.74, "isotope": "137Ba", "quadrupole_coupling_size_MHz": 45.1, "highest_NQR_line_MHz": 24.5}, "Bi": {"Vzz_1e21_V_per_m2": 9.35, "asymmetry": 0.2, "Vzz_axis": "along a", "isotope": "209Bi", "quadrupole_coupling_size_MHz": 95.4, "highest_NQR_line_MHz": 15.9}, "N": {"Vzz_1e21_V_per_m2": -3.91, "asymmetry": 0.68, "isotope": "14N", "quadrupole_coupling_size_MHz": 1.93, "highest_NQR_line_MHz": 1.77}}}, "ground_state": {"method": "r²SCAN+rVV10", "program": "dft", "energy_above_hull_meV_per_atom": 87, "magnetic_order": "antiferromagnetic"}, "notes_on_the_results": {"notes": ["By Löwdin's projections, Bi's p orbital along the axis of Vzz holds 1.30 electrons, and the two across it 1.33 each on average. These counts move charge from anions to cations, so they compare only between sites with like neighbours, and to about 0.03 electron. In our tests an imbalance of under 0.2 electron followed the gradient poorly."]}, "run_times": {"this_property": ["r²SCAN+rVV10 single point with electric field gradients (24 atoms, 96 k-points, spin-polarised, 800 eV cutoff): 3.3 min on 16 vCPUs (AMD EPYC).", "r²SCAN+rVV10 single point (24 atoms, 96 k-points, spin-polarised): 76 s on 16 vCPUs (AMD EPYC).", "Together these used 73 vCPU-minutes."]}}